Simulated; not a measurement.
{"formula": "Tl2MoO4", "space_group": "P-3m1", "property": "band gap under pressure", "method": {"name": "r²SCAN, from cells of slightly less and more volume with the shape and atoms relaxed, at 0 K", "program": "dft", "known_error": "In our tests of r²SCAN on nine mostly stiff crystals without moments, the gap's dE/d ln V was on average 1.0 eV from the measured one and its dE/dP 7 meV per GPa, though a soft crystal's error per GPa can be many times that."}, "notes": ["The slopes leave out spin–orbit coupling, which can change them.", "The remaining notes are on the crystal's structure and ground state.", "A real form can lie above another if it is made at high pressure or temperature. DFT can also misrank two forms, as r²SCAN puts rutile above anatase, and hcp Co above bcc.", "In a wide-gap oxide of Ti, V, Nb, Ta, Mo or W, the gap in r²SCAN is typically 0 to 15% below the measured edge of absorption, by our tests.", "With spin–orbit coupling a gap in r²SCAN is usually too narrow, so it needn't be nearer the real one than the gap without."], "caution": "Some of these results are doubtful; see the notes after them.", "values": {"gap_slope_with_pressure_meV_per_GPa": -187, "gap_slope_with_log_volume_eV": 5.15, "least_direct_gap_slope_with_log_volume_eV": 4.37, "hydrostatic_bulk_modulus_GPa": 27.5}, "structure": {"cell": {"a": 6.191, "c": 8.336}, "sites": [["Tl", "1a", 0, 0, 0], ["Tl", "1b", 0, 0, 0.5], ["Tl", "2d", "1/3", "2/3", 0.1821], ["Mo", "2d", "1/3", "2/3", 0.6832], ["O", "2d", "1/3", "2/3", 0.4702], ["O", "6i", 0.1786, 0.8214, 0.7566]], "relaxed_in": "r²SCAN", "starting_structure": "a calculated one from the Materials Project"}, "ground_state": {"method": "r²SCAN", "program": "dft", "energy_above_hull_meV_per_atom": 9, "band_gap_eV": 3.43, "band_gap_with_spin_orbit_eV": 3.26, "magnetic_order": "none"}, "notes_on_the_results": {"notes": ["With 2% less and more volume (steps of 0.02 in ln V), and the shape and atoms relaxed, the pressure changes by +0.58 and −0.52 GPa, which is a bulk modulus of 27.5 GPa. Each 1% of volume changes a by 0.35% and c by 0.29%.", "The r²SCAN gap changes by −105 meV when squeezed and by +101 meV when stretched, so dE/d ln V is 5.15 eV and dE/dP is −187.3 meV per GPa.", "The least direct gap changes by −90 meV when squeezed and by +85 meV when stretched, so its dE/d ln V is 4.37 eV and its dE/dP is −159.0 meV per GPa.", "In this method a strain lowers the structure's energy, so it is mechanically unstable, and these results are for it with its symmetry kept.", "The remaining notes are on the crystal's structure and ground state.", "The crystal lies 9 meV per atom above another structure of this formula, a measured one (COD 2103606) in space group C2."]}, "run_times": {"this_property": ["r²SCAN relaxation in a fixed cell, 5 runs (14 atoms, 144 k-points): from 6 s (1 step) to 12 s (5 steps) on 16 vCPUs (AMD EPYC), summing to 45 s.", "r²SCAN single point with band energies, 3 runs (14 atoms, 36 k-points, bands at 36 k-points): 14 to 15 s each on 4 vCPUs (AMD EPYC), summing to 44 s.", "Together these used 15 vCPU-minutes."]}}